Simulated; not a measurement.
{"material": "amorphous SiO₂/largely crystalline HfO₂ with an oxide layer of 75% Ti and 25% Ho", "family": "dipole layers between amorphous silica and largely crystalline hafnia", "design": {"dopant": "Ho", "codopant": "Ti", "share": 75}, "added_cations_1e14_per_cm2": {"Ho": 1.81, "Ti": 5.44}, "method": "Learned potentials made this structure. NEP89 quenched the two films, and PET-MAD relaxed them, and then, with every mass set to 25 u, melted the middle of the stack at 5000 K, held it at 3200 K for 4.5 ps, cooled it to 1400 K in 9 ps and then to 100 K, and relaxed it. r²SCAN in our DFT code at 500 eV (PAW, Γ point, dipole correction) then relaxed it for up to 12 steps, towards 0.12 eV/Å. Atoms tagged 0 stayed where the potentials put them, and those tagged 2 moved as one body. The undoped stacks' and crystalline oxides' values were calculated beforehand in our DFT code, with the same PAW files. A threshold shift is the vacuum step of a blank, which is the same stack with a layer of HfO₂, less this stack's. The learned potential is poor for open 4f shells, so it melted Y in place of Ho, and only the DFT relaxation tells the two apart. There Ho is trivalent, with its 4f electrons held in the core, so their levels are left out of the gap.", "check_against_measurements": "This method missed its check: for six elements, differences between mean shifts were 0.32 V off, where 0.25 was allowed and predicting no change gives 0.44. That supports a large change's direction, and not its size. The other quantities are unchecked. No measured shift was compared for Ho. Measured with Ti alone, in other stacks: about +0.25 V for 1 nm of its oxide (Maeng et al., Applied Physics Letters 96, 082905, 2010).", "limits": "There is no silicon channel, gate metal or fixed charge, and the layer was put at the interface by hand. The potentials have no explicit long-range electrostatics. PET-MAD's energies favour large dipoles more than r²SCAN's do, so it probably exaggerates differences between layers. The slab's free faces can set its gap. The melt's height is fixed by an assumed volume for each oxide, which the added thickness mostly repeats.", "note": "This is one small glass. Its step scatters from glass to glass by 0.6 to 1.2 V, depending on the layer, so only the mean of many is a prediction. A state's shares are as our DFT code divides it among the atoms, and another division would give other shares.", "caution": "Some of these results are doubtful; see the notes after them.", "zero_of_the_shifts": "The blank only adds HfO₂ to HfO₂, which should shift nothing, yet its vacuum step lies 0.26 ± 0.05 V from that of the stack with no layer, for an unknown cause. So the zero of these shifts is unsure by about that much, and those from the blank were mostly more negative than the measured ones. This layer's mean shift is negative from the blank and positive from the stack with no layer, so the calculation doesn't show which way it moves a threshold.", "threshold_shift_of_all_cells_V": {"mean": -0.212, "standard_error": 0.063, "cells": 127, "mean_from_the_stack_with_no_layer": 0.057}, "r2SCAN": {"vacuum_step_hafnia_less_silica_eV": -0.127, "slab_gap_eV": 3.021, "highest_filled_state_shares": {"O": 0.93, "Si": 0.0, "Hf": 0.05, "Ti": 0.0, "Ho": 0.01}, "lowest_empty_state_shares": {"O": 0.55, "Si": 0.45, "Hf": 0.0, "Ti": 0.0, "Ho": 0.0}, "threshold_shift_V": -1.779, "largest_force_left_eV_per_angstrom": 0.183, "dopants": {"Ho": {"effective_coordination_number": 4.43, "oxygen_bond_angstrom": 2.193, "share_of_its_oxygens_on_Si": 0.33, "share_of_its_oxygens_on_Hf": 0.44}, "Ti": {"effective_coordination_number": 4.45, "oxygen_bond_angstrom": 1.883, "share_of_its_oxygens_on_Si": 0.24, "share_of_its_oxygens_on_Hf": 0.6}}, "Si_O_Si_bridges": 42, "oxygens_on_one_Si": 11, "O_O_bonds": 0}, "structure_from_the_learned_potentials": {"cell_angstrom": [10.5, 10.5, 29.0], "elements": "O O O O O Si O Si O O O O Si O Si O Si O Si O O O O Si O Si Si Si O Si O O O Si O Si Si O Si Si O O Si O O Si O Si O O O O O O O Si Si O O O O Si O O O O O O Si O O Si O Hf O O O O Hf Hf O O Hf O O Hf O O Hf O Hf O O O O O Hf O Hf O O O O O O O Hf O O O Hf Hf Hf O O Hf O Hf Hf O O O Hf Hf Hf O O O O O O Hf Hf Hf O O Hf O O O O O O Hf Ti Ti O O O O Ti Ho O O O Ti O O O Ti O O O O Ho Ti O", "tags": "00010111010101100110000000010110111000000010110111001100010111111011110112222121121122112121222212112222122121122112121222111122211211121111121211111111111111111111111", "positions_angstrom": [[1.98, 3.914, 7.904], [7.871, 2.614, 8.021], [5.545, 5.747, 6.526], [9.256, 7.408, 13.285], [4.013, 0.08, 5.945], [1.248, 1.369, 12.128], [3.852, 5.604, 10.294], [8.969, 7.808, 11.754], [9.98, 6.447, 5.144], [7.689, 7.291, 10.896], [4.756, 4.007, 8.293], [5.498, 0.209, 10.678], [0.583, 4.335, 8.633], [8.915, 9.405, 11.543], [0.536, 5.999, 11.196], [0.914, 9.46, 8.883], [7.845, 2.907, 6.406], [9.031, 1.548, 16.051], [2.097, 10.439, 9.489], [8.814, 4.104, 5.885], [8.344, 1.584, 5.571], [6.611, 7.559, 8.203], [1.002, 4.284, 5.49], [5.262, 9.753, 6.562], [1.362, 9.98, 6.369], [8.335, 0.04, 6.093], [10.143, 5.045, 5.984], [8.83, 0.47, 11.661], [5.351, 8.254, 5.938], [9.087, 3.061, 15.481], [8.444, 6.208, 16.214], [2.798, 0.661, 8.197], [1.139, 5.095, 14.135], [5.867, 0.523, 12.277], [10.146, 1.059, 12.31], [9.176, 7.733, 5.782], [5.084, 4.227, 6.724], [10.095, 8.07, 7.079], [2.203, 3.553, 6.316], [0.196, 9.522, 7.434], [6.27, 3.27, 6.156], [4.989, 9.603, 8.149], [4.812, 9.522, 9.785], [9.394, 0.018, 7.348], [8.768, 1.028, 10.061], [5.046, 4.589, 9.803], [2.123, 1.965, 6.011], [3.477, 6.109, 11.791], [7.452, 0.976, 12.278], [6.352, 5.532, 9.668], [6.756, 10.362, 6.433], [8.835, 9.25, 5.164], [1.913, 6.476, 11.863], [5.36, 8.094, 10.259], [10.26, 2.956, 8.806], [2.582, 0.539, 6.598], [6.294, 7.138, 6.655], [3.225, 9.507, 10.134], [7.734, 7.048, 5.974], [10.17, 3.981, 16.299], [5.63, 9.669, 13.117], [0.349, 3.998, 13.182], [2.214, 0.618, 13.105], [4.235, 7.352, 12.461], [1.516, 1.023, 10.523], [10.331, 5.324, 7.586], [5.327, 3.527, 10.965], [0.943, 5.099, 9.934], [9.014, 2.027, 8.927], [6.795, 4.735, 13.204], [3.7, 4.014, 5.907], [6.552, 7.124, 9.779], [2.909, 2.337, 18.047], [1.724, 7.234, 22.329], [5.222, 0.551, 23.856], [10.474, 0.865, 22.03], [5.221, 3.358, 23.794], [1.327, 4.316, 19.108], [8.725, 1.984, 22.324], [1.888, 6.082, 18.428], [2.364, 5.037, 16.746], [1.722, 0.552, 23.851], [3.526, 8.788, 19.645], [10.465, 6.988, 18.295], [5.226, 8.612, 23.802], [5.225, 7.236, 22.333], [5.046, 4.11, 14.864], [5.221, 2.357, 20.28], [3.475, 9.9, 23.428], [1.762, 7.34, 20.121], [10.476, 9.902, 23.426], [5.139, 1.778, 13.037], [3.474, 0.866, 22.036], [8.724, 5.799, 23.854], [5.219, 5.798, 23.856], [6.978, 8.644, 21.851], [8.839, 1.111, 18.003], [10.474, 6.118, 22.034], [5.258, 5.999, 18.51], [5.14, 7.381, 20.195], [1.722, 5.798, 23.849], [3.474, 6.119, 22.034], [1.72, 3.359, 23.789], [6.973, 6.119, 22.041], [5.144, 1.778, 16.153], [3.467, 3.388, 21.839], [10.471, 4.648, 23.418], [6.938, 5.285, 19.411], [10.474, 8.639, 21.848], [8.72, 7.683, 20.088], [8.489, 6.302, 18.34], [3.47, 4.648, 23.42], [5.223, 1.984, 22.327], [8.708, 2.145, 20.122], [1.76, 2.092, 20.258], [6.975, 9.902, 23.432], [3.553, 5.302, 19.459], [1.723, 1.983, 22.32], [6.747, 8.859, 19.708], [1.727, 8.61, 23.797], [8.723, 3.36, 23.792], [10.469, 3.39, 21.835], [1.688, 0.668, 18.467], [1.458, 3.08, 16.745], [0.11, 8.58, 19.7], [5.169, 3.816, 18.304], [6.972, 3.393, 21.841], [6.974, 0.869, 22.042], [8.726, 8.611, 23.806], [1.331, 7.771, 16.092], [10.35, 10.105, 18.421], [6.972, 4.649, 23.425], [6.913, 3.297, 19.662], [3.481, 3.305, 19.667], [7.718, 10.196, 18.71], [8.729, 0.552, 23.853], [3.193, 4.978, 14.847], [5.082, 9.933, 19.701], [1.58, 1.072, 16.389], [6.813, 7.508, 18.204], [3.775, 4.839, 12.797], [3.483, 8.642, 21.846], [5.913, 5.499, 16.647], [8.725, 7.238, 22.334], [5.923, 3.203, 16.603], [4.896, 8.165, 13.948], [3.605, 7.311, 17.949], [9.252, 4.583, 19.253], [1.311, 2.996, 12.348], [3.751, 6.92, 15.155], [2.998, 8.294, 16.34], [3.369, 1.034, 14.895], [10.148, 4.988, 12.096], [2.535, 3.074, 15.061], [1.798, 9.843, 20.054], [6.854, 5.573, 15.098], [6.342, 7.199, 14.46], [7.319, 2.507, 17.876], [3.878, 9.372, 15.117], [5.425, 3.716, 12.872], [10.2, 7.292, 10.803], [0.108, 2.186, 18.297], [2.921, 9.656, 17.782], [9.667, 3.216, 13.952], [10.253, 6.633, 15.05], [10.402, 3.342, 19.807], [7.58, 3.687, 15.53]]}, "structure_after_r2SCAN": {"cell_angstrom": [10.5, 10.5, 29.0], "elements": "O O O O O Si O Si O O O O Si O Si O Si O Si O O O O Si O Si Si Si O Si O O O Si O Si Si O Si Si O O Si O O Si O Si O O O O O O O Si Si O O O O Si O O O O O O Si O O Si O Hf O O O O Hf Hf O O Hf O O Hf O O Hf O Hf O O O O O Hf O Hf O O O O O O O Hf O O O Hf Hf Hf O O Hf O Hf Hf O O O Hf Hf Hf O O O O O O Hf Hf Hf O O Hf O O O O O O Hf Ti Ti O O O O Ti Ho O O O Ti O O O Ti O O O O Ho Ti O", "tags": "00010111010101100110000000010110111000000010110111001100010111111011110112222121121122112121222212112222122121122112121222111122211211121111121211111111111111111111111", "positions_angstrom": [[1.98, 3.914, 7.904], [7.871, 2.614, 8.021], [5.545, 5.747, 6.526], [9.16, 7.573, 13.058], [4.013, 0.08, 5.945], [1.158, 1.258, 12.094], [3.646, 5.458, 10.277], [8.906, 7.832, 11.5], [9.98, 6.447, 5.144], [7.523, 7.319, 10.858], [4.756, 4.007, 8.293], [5.628, 0.015, 10.658], [0.583, 4.335, 8.633], [8.976, 9.37, 10.993], [0.349, 5.853, 11.218], [0.914, 9.46, 8.883], [7.845, 2.907, 6.406], [8.612, 1.016, 15.747], [2.066, 10.466, 9.484], [8.814, 4.104, 5.885], [8.344, 1.584, 5.571], [6.611, 7.559, 8.203], [1.002, 4.284, 5.49], [5.262, 9.753, 6.562], [1.362, 9.98, 6.369], [8.335, 0.04, 6.093], [10.143, 5.045, 5.984], [8.826, 0.313, 11.644], [5.351, 8.254, 5.938], [8.662, 2.579, 15.298], [8.25, 5.822, 16.027], [2.798, 0.661, 8.197], [0.687, 4.862, 14.153], [5.872, 0.232, 12.286], [10.16, 0.675, 12.42], [9.176, 7.733, 5.782], [5.084, 4.227, 6.724], [10.095, 8.07, 7.079], [2.203, 3.553, 6.316], [0.196, 9.522, 7.434], [6.27, 3.27, 6.156], [4.989, 9.603, 8.149], [4.77, 9.46, 9.766], [9.394, 0.018, 7.348], [8.665, 1.308, 10.282], [4.917, 4.526, 9.829], [2.123, 1.965, 6.011], [3.25, 5.877, 11.797], [7.482, 0.509, 12.471], [6.215, 5.488, 9.722], [6.756, 10.362, 6.433], [8.835, 9.25, 5.164], [1.697, 6.33, 11.958], [5.125, 7.949, 10.16], [10.26, 2.956, 8.806], [2.582, 0.539, 6.598], [6.294, 7.138, 6.655], [3.208, 9.596, 10.174], [7.734, 7.048, 5.974], [9.708, 3.375, 16.25], [5.446, 9.394, 13.075], [-0.059, 3.8, 13.141], [2.286, 0.577, 12.936], [4.15, 7.04, 12.409], [1.382, 1.036, 10.464], [10.331, 5.324, 7.586], [5.159, 3.423, 10.955], [0.896, 4.947, 10.018], [8.965, 2.139, 9.04], [6.372, 4.585, 13.324], [3.7, 4.014, 5.907], [6.406, 7.076, 9.751], [2.595, 1.708, 17.816], [1.378, 6.575, 22.134], [4.876, -0.108, 23.662], [10.128, 0.206, 21.835], [4.875, 2.699, 23.6], [0.988, 3.613, 18.807], [8.379, 1.325, 22.129], [1.572, 5.447, 18.367], [1.994, 4.548, 16.623], [1.376, -0.107, 23.657], [3.198, 8.183, 19.47], [10.199, 6.426, 18.097], [4.879, 7.952, 23.608], [4.879, 6.576, 22.138], [4.435, 3.358, 14.737], [4.883, 1.712, 20.062], [3.129, 9.241, 23.233], [1.42, 6.725, 19.989], [10.13, 9.243, 23.231], [5.162, 1.539, 12.901], [3.127, 0.207, 21.842], [8.378, 5.14, 23.659], [4.873, 5.139, 23.662], [6.632, 7.984, 21.657], [8.48, 0.483, 17.701], [10.128, 5.459, 21.84], [4.922, 5.403, 18.321], [4.814, 6.74, 19.993], [1.376, 5.139, 23.655], [3.127, 5.46, 21.839], [1.374, 2.7, 23.594], [6.627, 5.46, 21.846], [4.927, 1.127, 16.01], [3.121, 2.729, 21.644], [10.125, 3.988, 23.224], [6.63, 4.641, 19.156], [10.127, 7.98, 21.654], [8.395, 7.031, 19.885], [8.215, 5.712, 18.219], [3.124, 3.989, 23.226], [4.876, 1.325, 22.133], [8.364, 1.536, 19.939], [1.403, 1.462, 20.048], [6.629, 9.242, 23.238], [3.236, 4.645, 19.31], [1.376, 1.324, 22.126], [6.425, 8.237, 19.517], [1.381, 7.95, 23.603], [8.376, 2.701, 23.598], [10.123, 2.73, 21.641], [1.33, 0.057, 18.246], [1.009, 2.601, 16.681], [-0.215, 7.99, 19.504], [4.835, 3.234, 18.082], [6.626, 2.734, 21.647], [6.628, 0.21, 21.848], [8.379, 7.952, 23.611], [0.986, 7.615, 15.784], [10.007, 9.471, 18.175], [6.626, 3.99, 23.23], [6.574, 2.658, 19.467], [3.152, 2.647, 19.459], [7.402, 9.582, 18.53], [8.382, -0.107, 23.659], [2.776, 4.502, 14.754], [4.768, 9.296, 19.551], [1.174, 0.55, 16.221], [6.507, 6.883, 18.018], [3.432, 4.538, 12.73], [3.136, 7.983, 21.652], [5.499, 4.996, 16.394], [8.379, 6.579, 22.139], [5.578, 2.641, 16.383], [4.702, 7.912, 13.903], [3.216, 6.728, 17.813], [8.988, 4.031, 19.18], [0.949, 2.876, 12.278], [3.412, 6.462, 15.019], [2.69, 7.821, 16.146], [3.006, 0.7, 14.947], [9.839, 4.898, 12.066], [1.901, 2.649, 14.907], [1.441, 9.216, 19.843], [6.653, 5.354, 15.074], [6.121, 7.046, 14.601], [7.015, 1.918, 17.684], [3.559, 8.993, 14.99], [5.1, 3.422, 12.876], [10.067, 7.101, 10.614], [-0.298, 1.543, 18.124], [2.668, 9.13, 17.624], [9.228, 2.954, 13.784], [9.934, 6.605, 14.799], [10.036, 2.675, 19.651], [7.174, 3.242, 15.393]]}, "notes_on_the_results": {"known_limit": "Where our DFT code holds a lanthanide's 4f shell in the core, it uses pslibrary's PAW files with an added f projector. That projector was set by agreement with VASP, so a repeat in VASP isn't wholly independent. "}, "run_times": ["melt and quench of 2 cells with the learned potential PET-MAD, 64 runs (167 atoms): 1,998 to 6,622 s each on 4 vCPUs (AMD EPYC, Intel Xeon).", "r²SCAN relaxation in our DFT code, 128 runs (167 atoms): 124 to 1,223 s each on 16 vCPUs (AMD EPYC, Intel Xeon).", "HSE06 single point in our DFT code, 4 runs (167 atoms): 518 to 1,206 s each on 16 vCPUs (AMD EPYC, Intel Xeon)."]}